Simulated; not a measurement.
{"material": "amorphous Si₂₅Ge₁₈Sb₈Se₄₉", "family": "infrared chalcogenide glasses", "design": {"base": "Se", "second": "Si", "second_percent": 25, "third": "Sb", "third_percent": 8, "fourth": "Ge", "fourth_percent": 18}, "nominal_atomic_percent": {"Ge": 18.0, "Sb": 8.0, "Se": 49.0, "Si": 25.0}, "method": "One cell of this glass, which learned potentials quenched from the melt and DFT then relaxed. One cell's values scatter about the glass's. The melts were cooled under a load, which was chosen to bring six trial glasses near their measured densities. So fast a quench leaves more disorder than a real glass has, and the composition may really crystallise or unmix. VASP then calculated the cells in r²SCAN+rVV10 at one k-point, without spin. A cell counts as relaxed if no force is over 0.15 eV/Å. A learned potential proposes how the ions follow a strain or a field, and directions in which it slides are pinned. That can leave one cell's modulus a fifth too high. The moduli are Voigt's averages, an upper bound. Neighbours are counted within 0.4 Å of the sum of their covalent radii but not across four-membered rings, and their means are over the atoms. The mean bond length averages each kind of bond's median. The formation energy is from the elements' crystals and molecules, whose runs had their own cutoff and k-meshes, with no correction. The electrons' responses are plain r²SCAN's. The spectrum is of independent electrons on a finer mesh, with the empty bands raised by HSE06's shift. Tauc's line is fitted where α is 100,000 to 400,000 per cm. The index is at 1550 nm, from that spectrum alone. The index leaves out the defects' absorption, below the Tauc gap or under 0.25 eV in r²SCAN. A nearly gapless cell's index can be a fifth from the others'.", "check_against_measurements": {"summary": "Against measurements on chalcogenide films and glasses, this method's mean error, and its root-mean-square error in a change, were: density 3% low and 4% (32 cases, and 1 with no value); Young's modulus 14% low and 20% (32 cases); index 7% high and 11% (18 cases); dielectric constant κ 4% high and 24% (8 cases, and 2 with no value); Tauc gap 22% low and 29% (27 cases). Over amorphous materials of all sorts, they were 1% high and 2% for 50 bond lengths, and 1% high and 13% for 53 coordination numbers. Between like materials the Tauc gap did no better than predicting no change. There were too few cases to judge dielectric constant κ. No formation energy or thermal conductivity was compared.", "properties": {"density": {"bar": "met", "least_change_taken_as_resolved": "10%"}, "Young's modulus": {"bar": "missed, with an error in a change of 20%, against a bar of 13% and 44% for predicting no change", "least_change_taken_as_resolved": "22%"}, "refractive index": {"bar": "missed, with an error in a change of 11%, against a bar of 3.5% and 22% for predicting no change", "least_change_taken_as_resolved": "13%"}, "mean bond length": {"bar": "missed, with an error in a change of 2.7% among films, against a bar of 2% and 22% for predicting no change", "least_change_taken_as_resolved": "4%"}, "mean coordination number": {"bar": "missed, with an error in a change of 13% (15% among films), against a bar of 10% and 69% for predicting no change", "least_change_taken_as_resolved": "17%"}}, "failed": {"Tauc gap, between like materials": "an error in a change of 29%, against a bar of 9% and 24% for predicting no change"}}, "atoms_in_the_cell": {"Ge": 18, "Sb": 8, "Se": 49, "Si": 25}, "density_g_per_cm3": 3.996, "youngs_modulus_gpa": 25.774, "mean_coordination": 2.9, "mean_bond_length_angstrom": 2.403, "formation_energy_ev_per_atom": -0.216, "bulk_modulus_gpa": 18.49, "shear_modulus_gpa": 10.166, "failures": [], "structure_from_the_learned_potential": {"cubic_cell_side_angstrom": 14.169, "positions_angstrom": {"Ge": [[12.4, 11.003, 12.046], [3.386, 10.326, 2.38], [7.059, 7.224, 13.744], [0.042, 5.338, 8.12], [1.167, 12.219, 9.248], [0.365, 10.588, 10.895], [4.323, 10.565, 12.639], [0.689, 12.063, 0.216], [1.533, 3.316, 14.094], [12.898, 2.77, 10.08], [3.903, 8.909, 0.425], [8.807, 1.173, 13.055], [9.316, 6.264, 14.094], [12.923, 10.047, 6.662], [1.794, 10.591, 12.794], [1.836, 4.339, 9.518], [0.59, 8.41, 9.867], [3.922, 12.776, 2.623]], "Sb": [[1.245, 8.47, 0.198], [5.127, 6.676, 1.302], [12.773, 12.647, 6.047], [8.014, 9.574, 12.628], [13.566, 14.061, 8.414], [12.729, 6.661, 9.922], [1.236, 6.915, 6.348], [9.919, 5.13, 2.32]], "Se": [[5.623, 8.008, 6.911], [12.549, 9.111, 4.477], [5.589, 11.734, 6.132], [1.423, 3.409, 5.386], [9.791, 0.171, 8.306], [12.512, 5.774, 1.244], [8.742, 1.436, 5.012], [2.019, 13.492, 3.919], [0.926, 10.548, 2.141], [4.9, 1.903, 4.248], [10.964, 3.696, 8.862], [10.352, 12.632, 2.984], [10.543, 11.856, 10.804], [5.599, 0.753, 8.357], [1.127, 1.217, 12.827], [6.552, 7.706, 3.24], [11.508, 1.214, 11.494], [3.631, 5.885, 9.081], [7.263, 0.568, 1.676], [12.532, 12.346, 13.989], [4.009, 3.166, 0.497], [1.605, 5.949, 2.547], [6.319, 6.282, 11.671], [3.929, 13.383, 0.29], [11.257, 6.146, 6.128], [7.545, 3.574, 9.61], [6.855, 11.035, 2.766], [13.622, 1.711, 2.535], [11.303, 9.336, 8.258], [7.644, 0.031, 11.254], [12.197, 2.584, 5.658], [13.271, 4.9, 11.859], [7.404, 4.211, 3.087], [2.201, 10.938, 7.478], [2.196, 2.237, 8.446], [8.428, 11.819, 13.893], [4.524, 2.111, 11.441], [4.421, 5.386, 5.173], [2.959, 13.205, 10.474], [10.089, 9.213, 1.877], [12.046, 8.726, 12.708], [10.325, 2.629, 1.739], [2.508, 6.514, 12.508], [7.268, 3.112, 13.372], [7.763, 10.367, 8.771], [9.897, 5.244, 12.013], [8.749, 9.592, 5.477], [4.409, 9.099, 10.59], [3.121, 9.021, 4.413]], "Si": [[5.766, 0.011, 3.349], [0.764, 9.144, 7.605], [4.894, 7.61, 4.757], [2.742, 4.516, 3.877], [3.412, 2.666, 2.625], [13.563, 5.55, 3.176], [1.783, 0.001, 0.418], [10.072, 8.528, 13.842], [11.386, 13.772, 9.874], [13.126, 6.974, 5.04], [9.102, 13.35, 4.797], [6.453, 1.677, 10.275], [8.369, 2.222, 2.865], [3.72, 1.033, 9.626], [13.69, 3.353, 4.118], [10.268, 12.719, 6.759], [9.585, 10.537, 7.405], [6.94, 12.535, 4.49], [1.649, 1.062, 2.496], [6.857, 9.914, 6.721], [7.763, 4.508, 11.688], [12.253, 4.343, 7.129], [2.801, 7.546, 10.443], [1.41, 4.554, 11.937], [8.942, 11.199, 1.842]]}}, "structure_relaxed_by_dft": {"cubic_cell_side_angstrom": 14.174, "positions_angstrom": {"Ge": [[12.347, 11.014, 12.055], [3.418, 10.313, 2.374], [7.051, 7.152, 13.702], [0.034, 5.357, 8.095], [1.104, 12.213, 9.274], [0.304, 10.576, 10.913], [4.254, 10.441, 12.664], [0.696, 12.098, 0.23], [1.601, 3.419, 14.044], [12.861, 2.787, 10.103], [3.862, 8.809, 0.461], [8.826, 1.056, 13.051], [9.317, 6.227, 14.078], [12.929, 10.074, 6.688], [1.764, 10.601, 12.802], [1.854, 4.381, 9.481], [0.585, 8.4, 9.871], [3.985, 12.766, 2.538]], "Sb": [[1.177, 8.521, 0.239], [5.152, 6.609, 1.32], [12.783, 12.669, 6.053], [8.024, 9.555, 12.624], [13.505, 14.038, 8.452], [12.717, 6.678, 9.89], [1.253, 6.938, 6.343], [9.907, 5.116, 2.306]], "Se": [[5.701, 7.993, 6.889], [12.551, 9.132, 4.489], [5.58, 11.734, 6.113], [1.481, 3.396, 5.385], [9.767, 0.19, 8.291], [12.505, 5.822, 1.298], [8.774, 1.417, 4.972], [2.072, 13.482, 3.873], [0.938, 10.579, 2.172], [4.968, 1.894, 4.225], [10.961, 3.697, 8.83], [10.349, 12.639, 2.96], [10.459, 11.914, 10.888], [5.513, 0.681, 8.413], [1.066, 1.304, 12.906], [6.6, 7.681, 3.203], [11.398, 1.274, 11.513], [3.658, 5.94, 9.065], [7.235, 0.546, 1.609], [12.544, 12.38, 14.001], [4.041, 3.216, 0.495], [1.626, 5.993, 2.575], [6.342, 6.209, 11.621], [3.964, 13.455, 0.207], [11.267, 6.152, 6.111], [7.558, 3.448, 9.633], [6.867, 10.992, 2.81], [13.718, 1.802, 2.462], [11.328, 9.376, 8.32], [7.565, 14.117, 11.289], [12.235, 2.567, 5.636], [13.3, 4.979, 11.883], [7.411, 4.166, 3.054], [2.185, 10.966, 7.484], [2.131, 2.233, 8.476], [8.337, 11.791, 13.915], [4.476, 2.124, 11.478], [4.486, 5.385, 5.148], [2.818, 13.243, 10.591], [10.084, 9.183, 1.888], [12.032, 8.723, 12.743], [10.34, 2.62, 1.691], [2.55, 6.576, 12.501], [7.31, 3.062, 13.406], [7.762, 10.428, 8.77], [9.919, 5.191, 12.01], [8.8, 9.615, 5.497], [4.406, 9.176, 10.515], [3.19, 9.086, 4.447]], "Si": [[5.794, 14.159, 3.318], [0.758, 9.154, 7.61], [4.941, 7.624, 4.748], [2.783, 4.539, 3.88], [3.456, 2.676, 2.639], [13.598, 5.57, 3.222], [1.806, 0.026, 0.423], [10.061, 8.509, 13.867], [11.316, 13.803, 9.911], [13.14, 7.007, 5.049], [9.121, 13.32, 4.801], [6.395, 1.605, 10.318], [8.392, 2.161, 2.816], [3.641, 1.028, 9.684], [13.747, 3.377, 4.137], [10.283, 12.731, 6.776], [9.618, 10.564, 7.437], [6.955, 12.532, 4.493], [1.708, 1.082, 2.5], [6.889, 9.933, 6.716], [7.782, 4.428, 11.689], [12.268, 4.336, 7.099], [2.811, 7.585, 10.416], [1.431, 4.632, 11.892], [8.941, 11.177, 1.849]]}}, "run_times": ["melt and quench on a learned NEP in LAMMPS, and an anneal on PET-MAD-S 1.6, 6 runs (100 atoms): 1,028 to 1,376 s each on 4 vCPUs (AMD EPYC).", "r²SCAN+rVV10 relaxation in VASP, 6 runs (100 atoms): 371 to 1,507 s each on 16 vCPUs (AMD EPYC).", "r²SCAN response to a field in VASP, 4 runs (100 atoms): 1,660 to 2,665 s each on 16 vCPUs (AMD EPYC).", "r²SCAN+rVV10 force constants in VASP, 4 runs (100 atoms): 418 to 1,001 s each on 16 vCPUs (AMD EPYC, Intel Xeon).", "r²SCAN+rVV10 elastic constants in VASP, 6 runs (100 atoms): 742 to 3,528 s each on 16 vCPUs (AMD EPYC, Intel Xeon).", "HSE06 levels in VASP, 4 runs (100 atoms): 114 to 172 s each on 16 vCPUs (AMD EPYC, Intel Xeon).", "r²SCAN optical spectrum in VASP, 4 runs (100 atoms): 503 to 1,012 s each on 16 vCPUs (AMD EPYC)."]}